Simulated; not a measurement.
{"formula": "SrCuGa2", "space_group": "Cmcm", "property": "plasma frequency and Fermi velocity", "method": {"name": "r²SCAN", "program": "The DFT code and BoltzTraP2 26.3.1", "known_error": "In our tests on 28 metals, its plasma frequencies missed the measured ones by 13% in the median and were mostly too high, most of all in the magnets Fe and FeSn, at 1.7 and 2.6 times the measured."}, "notes": ["BoltzTraP2 interpolated the bands from 1463 irreducible k-points. The sums over the Fermi surface are at 300 K, without spin–orbit coupling. The plasma frequency is Drude's, unscreened. All electrons are taken to have one mean free path λ, which isn't calculated. Correlations that make electrons heavier are left out."], "structure": {"cell": {"a": 4.081, "b": 11.564, "c": 7.079}, "sites": [["Sr", "4c", 0, 0.0492, 0.25], ["Cu", "4c", 0, 0.7724, 0.25], ["Ga", "8f", 0, 0.3272, 0.0621]], "relaxed_in": "r²SCAN", "starting_structure": "a calculated one from the Alexandria database"}, "values": {"plasma_frequency_eV": 4.81, "rms_fermi_velocity_1e5_m_per_s": 7.06, "resistivity_times_mean_free_path_1e-16_ohm_m2": 15.8, "lowest_plasma_frequency_eV": 4.07, "highest_plasma_frequency_eV": 5.33, "resistivity_times_mean_free_path_along_best_axis_1e-16_ohm_m2": 13.6, "resistivity_times_mean_free_path_along_worst_axis_1e-16_ohm_m2": 19.2}, "ground_state": {"method": "r²SCAN", "program": "dft", "energy_above_hull_meV_per_atom": 47, "magnetic_order": "none"}, "notes_on_the_results": {"notes": ["The plasma frequency is 5.33 eV along c, 4.95 along a and 4.07 along b, with a root mean square of 4.81. On their own k-mesh, these sums have 0.37 states per eV and atom at the Fermi level.", "The resistivity times λ is 13.6 × 10⁻¹⁶ Ω m² along c, 15.5 along a and 19.2 along b, with a harmonic mean of 15.8."]}, "run_times": {"this_property": ["r²SCAN single point with band energies (8 atoms, 300 k-points, bands at 99 k-points): 24 s on 4 vCPUs (AMD EPYC).", "r²SCAN single point with band energies, 6 runs (8 atoms, 300 k-points): from 12 s (bands at 228 k-points) to 17 s (bands at 320 k-points) on 16 vCPUs (AMD EPYC), summing to 86 s.", "BoltzTraP2, band interpolation and Boltzmann transport, 4 runs (8 atoms, 6 bands): from 7 s (99 irreducible k-points) to 25 s (1,463 irreducible k-points) on 4 vCPUs (AMD EPYC), summing to 57 s.", "Together these used 28 vCPU-minutes."]}}